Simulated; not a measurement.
{"formula": "C14H18N2O5", "space_group": "P-1", "property": "effective masses", "method": {"name": "r²SCAN+rVV10 without spin–orbit coupling or phonons, as the bare bands' conductivity masses, averaged over each edge's carriers at 300 K", "program": "The DFT code and BoltzTraP2 26.3.1"}, "notes": ["A carrier's mass is the harmonic mean over directions.", "The distance to the next band is the least at one k-point, among the states within 0.1 eV of the edge.", "A density-of-states mass gives the effective density of states at 300 K, and can lie under the conductivity mass where a band isn't parabolic.", "Values are capped at 50 mₑ. A heavier mass is only rough, and the interpolation's noise can make it far too light.", "Coordinates of k are in the reciprocal axes of the conventional cell.", "The remaining notes are on the crystal's structure and ground state.", "In a crystal of molecules, the gap in r²SCAN+rVV10 was typically 35 to 45% narrower than by G₀W₀ in our tests."], "values": {"electron_mass_mₑ": 4.5, "electron_masses_by_direction_mₑ": {"at 2° from a": 2.4, "at 4° from the normal to the ac plane": 4.3, "normal to the ab plane": "over 50"}, "electron_density_of_states_mass_mₑ": 4.0, "effective_density_of_conduction_states_at_300_K_per_cm3": 2e+20, "conduction_bottom_at": "zone-boundary point k = (0.5, 0.5, 0.5)", "distance_to_the_next_conduction_band_eV": 0.08, "hole_mass_mₑ": 27, "hole_masses_by_direction_mₑ": {"at 7° from a": 12, "at 18° from [01−1]": "over 50", "at 22° from b": "over 50"}, "hole_density_of_states_mass_mₑ": 14, "effective_density_of_valence_states_at_300_K_per_cm3": 1.4e+21, "valence_top_at": "zone-boundary point k = (0, 0, 0.5)", "distance_to_the_next_valence_band_eV": 0.0}, "structure": {"cell": {"a": 5.438, "b": 10.327, "c": 12.133, "alpha": 85.38, "beta": 82.26, "gamma": 76.42}, "sites": [["C", "2i", 0.0189, 0.2159, 0.4375], ["C", "2i", 0.0141, 0.3181, 0.5182], ["C", "2i", 0.0576, 0.2092, 0.1136], ["C", "2i", 0.0818, 0.8049, 0.0643], ["C", "2i", 0.0787, 0.2368, -0.0006], ["C", "2i", 0.1235, 0.8576, 0.8335], ["C", "2i", 0.1367, 0.8923, 0.7093], ["C", "2i", 0.1444, 0.7757, 0.6397], ["C", "2i", 0.2481, 0.9951, 0.3846], ["C", "2i", 0.2665, 0.8702, 0.0119], ["C", "2i", 0.285, 0.8964, 0.8976], ["C", "2i", 0.3044, 0.4438, 0.2484], ["C", "2i", 0.3339, 0.6528, 0.6573], ["C", "2i", 0.4114, 0.4699, 0.1298], ["H", "2i", 0.064, 0.268, 0.5975], ["H", "2i", 0.0911, 0.2533, 0.7957], ["H", "2i", 0.1113, 0.9174, 0.2647], ["H", "2i", 0.1712, 0.6137, 0.4698], ["H", "2i", 0.1199, 0.4181, 0.2548], ["H", "2i", 0.1876, 0.2382, 0.1621], ["H", "2i", 0.1557, 0.3768, 0.4891], ["H", "2i", 0.2224, 0.2873, 0.9584], ["H", "2i", 0.2751, 0.5471, 0.0889], ["H", "2i", 0.309, 0.9308, 0.6847], ["H", "2i", 0.287, 0.5284, 0.2993], ["H", "2i", 0.3345, 0.0993, 0.5051], ["H", "2i", 0.3432, 0.3829, 0.7074], ["H", "2i", 0.3915, 0.9012, 0.0617], ["H", "2i", 0.4275, 0.9485, 0.8572], ["H", "2i", 0.4521, 0.3795, 0.0835], ["H", "2i", 0.4471, 0.2296, 0.6959], ["H", "2i", 0.4125, 0.4956, 0.8735], ["O", "2i", 0.0619, 0.7843, 0.1765], ["O", "2i", 0.3189, 0.5413, 0.6345], ["O", "2i", 0.3486, 0.2966, 0.7473], ["O", "2i", 0.4349, 0.8997, 0.3959], ["O", "2i", 0.4697, 0.3267, 0.2958], ["N", "2i", 0.0845, -0.0012, 0.3113], ["N", "2i", 0.2058, 0.1021, 0.4499]], "relaxed_in": "r²SCAN+rVV10", "starting_structure": "a measured one from the Crystallography Open Database"}, "ground_state": {"method": "r²SCAN+rVV10", "program": "dft", "energy_above_hull_meV_per_atom": 148, "magnetic_order": "none"}, "notes_on_the_results": {"notes": ["Electrons, whose edge lies at the zone-boundary point k = (0.5, 0.5, 0.5): 2.39 mₑ at 2° from a, 4.29 at 4° from the normal to the ac plane and 110 normal to the ab plane, with a harmonic mean of 4.54. Their density-of-states mass, with all bands and valleys, is 3.97 mₑ. At the edge's own wavevector, the next band lies 0.21 eV higher. Among the states within 0.1 eV of the edge, that vertical distance falls to about 0.08 eV.", "Holes, whose edge lies at the zone-boundary point k = (0, 0, 0.5): 12.5 mₑ at 7° from a, 50 at 18° from [01−1] and 79 at 22° from b, with a harmonic mean of 26.7. Their density-of-states mass, with all bands and valleys, is 14.5 mₑ. At the edge's own wavevector, the next band lies 0.02 eV lower. Among the states within 0.1 eV of the edge, that vertical distance falls to zero.", "The remaining notes are on the crystal's structure and ground state.", "Its volume ends 8% smaller than in the measured structure from which it began. The calculation leaves out thermal and zero-point expansion."], "on_the_method": {"known_error": "We have no test on crystals of molecules or on bands as narrow as its electrons' and holes', whose masses depend strongly on the functional, and whose real carriers often hop as small polarons."}}, "run_times": {"this_property": ["r²SCAN+rVV10 single point with band energies, 5 runs (78 atoms, 16 k-points): from 10 s (bands at 1 k-point) to 60 s (bands at 320 k-points) on 16 vCPUs (AMD EPYC), summing to 3.1 min.", "BoltzTraP2, band interpolation and Boltzmann transport (78 atoms, 6 bands, 225 irreducible k-points): 3 s on 4 vCPUs (AMD EPYC).", "Together these used 50 vCPU-minutes."]}}